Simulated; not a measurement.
{"formula": "Hf4FePd", "space_group": "P4/mcc", "property": "magnetic ground state among collinear orders", "method": {"name": "r²SCAN", "program": "dft", "known_error": "On metals of V to Ni other than oxides and halides in our tests, it told rightly whether a magnet has a net moment or is an antiferromagnet in 82 of 96, made strong magnets' net moments 14% too large on average, and gave moments to 13 of 22 that have no magnetic order. Its competing phases and elements may have used any of our builds. Put on one zero, their energies agreed within 0.13 meV per atom in nine of ten, but about one magnetic run in fifty ended in another state."}, "notes": ["The moments are spins alone, and a site's is that within a sphere whose radius is about 0.4 of its atom's shortest bond.", "The values with spin–orbit coupling rest on a further run, with no atom moved and the spins started along c. All the others leave it out.", "r²SCAN puts the magnetic metals Cr, Fe and Co too low in energy beside many of their compounds, so one that has been made can seem unstable, most of all where that element is among its competing phases.", "Plain r²SCAN's moments in the antiferromagnetic metals that we tested were about right where the measured ones are large, but 1 to 2 μB too high where those are about 2 μB or less. Plain r²SCAN also gives moments, small or large, to many metals that have no magnetic order."], "caution": "Some of these results are doubtful; see the notes after them.", "structure": {"cell": {"a": 6.396, "c": 5.547}, "sites": [["Hf", "8m", 0.1557, 0.3167, 0], ["Fe", "2a", 0, 0, 0.25], ["Pd", "2c", 0.5, 0.5, 0.25]], "relaxed_in": "r²SCAN", "starting_structure": "a calculated one from the Alexandria database"}, "values": {"magnetic_order": "antiferromagnetic", "kind_of_order_is_decided_in_this_method": false, "net_moment_μB_per_formula_unit": 0.0, "site_moments_μB": {"Fe": [1.11, -1.11]}, "with_spin_orbit": {"sizes_of_spin_moments_μB": {"Fe": 1.1}}, "without_it_on_the_same_k_points": {"sizes_of_spin_moments_μB": {"Fe": 1.11}}, "list_of_orders": [{"order": "the ground state's order (spins opposed in all of the Fe–Fe pairs at 2.78 Å)", "energy_meV_per_magnetic_atom": -1.0}, {"order": "no moments", "energy_meV_per_magnetic_atom": 0}]}, "ground_state": {"method": "r²SCAN", "program": "dft", "energy_above_hull_meV_per_atom": 81}, "notes_on_the_results": {"notes": ["By their coarse meshes of k-points, the list's energies can be several meV off.", "The magnetic order is undecided, since the lowest states are too close to rank with confidence. The values are for one of them. Spins are opposed in all of the Fe–Fe pairs at 2.77 Å. The spins form alternating (112) layers, 2.4 Å apart.", "This is the lowest state found from 16 collinear starts. The list's distances and energies, per Fe, are from rougher runs with fewer k-points, on the structure relaxed from parallel spins. With the two compared states relaxed and with the full k-points, this state lies 3.1 meV per Fe below the state without moments."]}}